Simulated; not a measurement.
{"formula": "CuAlHfS4", "space_group": "Imma", "property": "band gap under pressure", "method": {"name": "r²SCAN, from cells of slightly less and more volume with the shape and atoms relaxed, at 0 K", "program": "dft", "known_error": "In our tests of r²SCAN on nine mostly stiff crystals without moments, the gap's dE/d ln V was on average 1.0 eV from the measured one and its dE/dP 7 meV per GPa, though a soft crystal's error per GPa can be many times that."}, "notes": ["The slopes leave out spin–orbit coupling, which can change them.", "The remaining notes are on the crystal's structure and ground state.", "r²SCAN puts Cu's and Ag's filled d levels too high, so such a compound's gap is typically 0.6 to 1.1 eV too narrow, and can close."], "values": {"gap_slope_with_pressure_meV_per_GPa": -26.5, "gap_slope_with_log_volume_eV": 2.44, "least_direct_gap_slope_with_log_volume_eV": 2.44, "hydrostatic_bulk_modulus_GPa": 92.0}, "structure": {"cell": {"a": 7.129, "b": 7.208, "c": 10.253}, "sites": [["Cu", "4e", 0, 0.25, 0.6332], ["Al", "4c", 0.25, 0.25, 0.25], ["Hf", "4a", 0, 0, 0], ["S", "8h", 0, 0.0218, 0.2481], ["S", "8i", 0.2486, 0.25, 0.0067]], "relaxed_in": "r²SCAN", "starting_structure": "a calculated one from the Alexandria database"}, "ground_state": {"method": "r²SCAN", "program": "dft", "energy_above_hull_meV_per_atom": 40, "band_gap_eV": 0.37, "band_gap_with_spin_orbit_eV": 0.37, "magnetic_order": "none"}, "notes_on_the_results": {"notes": ["With 1% less and more volume (steps of 0.01 in ln V), and the shape and atoms relaxed, the pressure changes by +0.94 and −0.90 GPa, which is a bulk modulus of 92.0 GPa. Each 1% of volume changes a by 0.31%, b by 0.31% and c by 0.38%.", "The r²SCAN gap changes by −25 meV when squeezed and by +24 meV when stretched, so dE/d ln V is 2.44 eV and dE/dP is −26.5 meV per GPa.", "The gap stays direct, so the least direct gap has nearly the same slope."]}, "run_times": {"this_property": ["r²SCAN relaxation in a fixed cell, 6 runs (14 atoms, 144 k-points): from 13 s (1 step) to 31 s (4 steps) on 16 vCPUs (Intel Xeon), summing to 2.1 min.", "r²SCAN single point with band energies, 3 runs (14 atoms, 108 k-points): from 16 s (bands at 18 k-points) to 21 s (bands at 37 k-points) on 4 vCPUs (Intel Xeon), summing to 56 s.", "Together these used 38 vCPU-minutes."]}}